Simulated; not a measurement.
{"conductor": "NiAl (CsCl type)", "space_group": "Pm-3m (221)", "shape": "a free-standing (100) film with both faces ending in Al", "atoms_in_the_bare_cut's_repeat": "Al5Ni4", "cover_on_the_upper_face": "N", "nominal_thickness_nm_at_r²SCAN's_lattice": 1.29, "series": ["The (100) films of NiAl (CsCl type) with both faces ending in Al, with N on the upper face", "Covers on the 1.29 nm (100) film of NiAl (CsCl type) with both faces ending in Al"], "about": "The ballistic conductance counts the channels that are open along the current, with the atoms at rest. It's the most that this perfect periodic structure could pass, with ideal contacts, and isn't a resistivity: a real line conducts far less once it's longer than a mean free path, and roughness can scatter its surface's states most.", "method": "Plane-wave PAW DFT in VASP, in r²SCAN, PBEsol and RPBE, at 450 eV, with the datasets N, Al and Ni, about 13 Å of vacuum and no dipole correction. The structure is r²SCAN's, and in PBEsol and RPBE it's scaled evenly to that method's own bulk volume, without being relaxed again. The self-consistent run, which gives the work function, has a Gaussian smearing of 0.06 eV, and k-points that span 60 Å or more. In its fixed potential we took the bands and their slopes at 670 k-points in r²SCAN, on a mesh that is 3 times as fine near the Fermi level. Our own script then continued each level linearly across its cell of that mesh, found the chemical potential at 300 K, and averaged the number of open channels over the electrons' energies. The bulk's values are calculated likewise, along the same direction. The nominal thickness is that of a layer that holds the conductor's atoms at the bulk's mean volume for an atom. The adsorption energy is over the bare film and half of a molecule of N2, at 0 K and with no zero-point energy, so a negative one binds. 1 fΩ m² is 10⁻¹⁵ Ω m², and one quantum is 77.5 µS.", "structure_found_by": "It's a flat cut through the crystal. It keeps r²SCAN's bulk lattice along its plane, in the shortest repeat. PBEsol relaxed all its atoms, both as cut and from a shaken start with no symmetry. The shaken one ended no lower, to within 5 meV, so r²SCAN then relaxed the other. Longer repeats and other packings weren't searched, so it needn't be the lowest form, and a real film might reconstruct or break up. One N atom in each 2 of those repeats was then set on the upper face at 6 places in turn, and the whole film was shaken and relaxed in PBEsol. Those ended up to 0.00 eV apart, and r²SCAN relaxed the lowest, in any symmetry that it nearly had and that cost it no energy. Other coverages, other orders and starts beneath the face weren't tried. The cover has one atom in every 2 repeats of the bare film, or 6.1 per nm². It's perfectly ordered, so it changes the bands but scatters nothing. Its atoms lie 4.0 Å apart, in rows that are 4.0 Å apart and run at 45° to [010] and 0° to [011]. r²SCAN's relaxation has 0.1 eV of smearing, and k-points that span 40 Å or more. With those it also tried a start with parallel moments and one with mixed signs. No moment of 0.1 μB stayed that lowers the cell by 3 meV, so the final runs start with no spin.", "tests": "Our sums gave free electrons' exact conductance within 1% in one, two and three dimensions, but they can miscount at a node or a small gap, usually upwards, unless the mesh there is very fine. Several metals' bulk conductances are within about 1% of those that a second code, our DFT code, gave by another method, and CoSi's and CuAl2's within 3%. A finer mesh moved most tested bulks' by at most about 1%. In seven films, of Cu, Ru, Mo, NiAl, MoP, CoSi and NbAs, a cutoff of 600 eV, 5 Å more vacuum, denser k-points or a finer mesh for the bands moved r²SCAN's conductance by at most 1.1%, its excess energy by 0.4% and its work function by 0.03 eV (0.7%). ", "lab_check": "The conductance hasn't been checked against measurements. The work functions missed our check, on 24 clean faces of ten elements, in films of 1.5 nm or more, against Derry, Kern and Worth's recommended values (as arXiv:1902.07811 quotes them). On average r²SCAN's were 0.28 eV (5.9%) off, PBEsol's 0.20 eV (4.2%) and RPBE's 0.41 eV (8.7%), mostly too low, where our mark was 5%. Their changes between faces were 38 to 43% off, against a mark of 35%, though about 89% had the right sign.", "results": {"r²SCAN": {"ballistic_conductance_along": {"[010]": {"in_quanta_of_2e2_over_h_per_nm_of_width": 13.9, "per_area_of_the_cross_section_per_fOhm_m2": 0.835, "the_bulk's_per_fOhm_m2": 0.988, "over_the_bulk's": 0.846, "over_the_bare_film's": 0.902, "quanta_with_the_chemical_potential_shifted_by_eV": {"-0.2": 14.0, "-0.1": 13.3, "+0.1": 14.1, "+0.2": 13.7}, "conductivity_over_the_bulk's_if_all_states_had_one_lifetime": 0.701}, "[011]": {"in_quanta_of_2e2_over_h_per_nm_of_width": 14.3, "per_area_of_the_cross_section_per_fOhm_m2": 0.862, "the_bulk's_per_fOhm_m2": 1.03, "over_the_bulk's": 0.838, "over_the_bare_film's": 0.912, "quanta_with_the_chemical_potential_shifted_by_eV": {"-0.2": 14.5, "-0.1": 13.9, "+0.1": 14.5, "+0.2": 14.3}, "conductivity_over_the_bulk's_if_all_states_had_one_lifetime": 0.701}}, "density_of_states_at_the_chemical_potential_per_eV_and_atom_of_the_conductor": 0.482, "the_bulk's_density_of_states": 0.391, "mean_of_the_two_faces'_work_functions_eV": 3.91, "adsorption_energy_eV_per_atom": -1.24}, "PBEsol": {"lengths_scaled_by": 1.0003, "ballistic_conductance_along": {"[010]": {"in_quanta_of_2e2_over_h_per_nm_of_width": 14.1, "per_area_of_the_cross_section_per_fOhm_m2": 0.849, "the_bulk's_per_fOhm_m2": 0.995, "over_the_bulk's": 0.854, "over_the_bare_film's": 0.887, "quanta_with_the_chemical_potential_shifted_by_eV": {"-0.2": 14.1, "-0.1": 13.2, "+0.1": 14.2, "+0.2": 14.4}, "conductivity_over_the_bulk's_if_all_states_had_one_lifetime": 0.707}, "[011]": {"in_quanta_of_2e2_over_h_per_nm_of_width": 14.6, "per_area_of_the_cross_section_per_fOhm_m2": 0.876, "the_bulk's_per_fOhm_m2": 1.03, "over_the_bulk's": 0.849, "over_the_bare_film's": 0.905, "quanta_with_the_chemical_potential_shifted_by_eV": {"-0.2": 14.6, "-0.1": 13.8, "+0.1": 14.7, "+0.2": 14.9}, "conductivity_over_the_bulk's_if_all_states_had_one_lifetime": 0.707}}, "density_of_states_at_the_chemical_potential_per_eV_and_atom_of_the_conductor": 0.517, "the_bulk's_density_of_states": 0.401, "mean_of_the_two_faces'_work_functions_eV": 4.0, "adsorption_energy_eV_per_atom": -1.24}, "RPBE": {"lengths_scaled_by": 1.0186, "ballistic_conductance_along": {"[010]": {"in_quanta_of_2e2_over_h_per_nm_of_width": 13.8, "per_area_of_the_cross_section_per_fOhm_m2": 0.817, "the_bulk's_per_fOhm_m2": 0.966, "over_the_bulk's": 0.846, "over_the_bare_film's": 0.857, "quanta_with_the_chemical_potential_shifted_by_eV": {"-0.2": 14.0, "-0.1": 13.0, "+0.1": 14.4, "+0.2": 14.6}, "conductivity_over_the_bulk's_if_all_states_had_one_lifetime": 0.705}, "[011]": {"in_quanta_of_2e2_over_h_per_nm_of_width": 14.3, "per_area_of_the_cross_section_per_fOhm_m2": 0.844, "the_bulk's_per_fOhm_m2": 0.997, "over_the_bulk's": 0.847, "over_the_bare_film's": 0.878, "quanta_with_the_chemical_potential_shifted_by_eV": {"-0.2": 14.4, "-0.1": 13.7, "+0.1": 14.8, "+0.2": 15.0}, "conductivity_over_the_bulk's_if_all_states_had_one_lifetime": 0.705}}, "density_of_states_at_the_chemical_potential_per_eV_and_atom_of_the_conductor": 0.541, "the_bulk's_density_of_states": 0.425, "mean_of_the_two_faces'_work_functions_eV": 3.89, "adsorption_energy_eV_per_atom": -0.63}}, "agreement_on_the_conductance_per_area": {"[010]": {"range_across_methods_as_percent_of_their_mean": 4, "it_is": "below the bulk's in every method"}, "[011]": {"range_across_methods_as_percent_of_their_mean": 4, "it_is": "below the bulk's in every method"}}, "inside_the_film": {"about": "In r²SCAN. The shares of the conductance along [010] weigh each state by its projections on the atoms' spheres, which favour d orbitals.", "layers": 9, "spacings_of_the_top_layers_in_the_bulk_and_here_A": [[1.431, 1.492], [1.431, 1.413], [1.431, 1.41]], "the_cover": {"atoms_per_nm2": 6.1, "height_over_the_conductor's_highest_atom_A": 0.51, "bonds_within_1.25_times_its_shortest_A": {"Al": [2.09, 2.09, 2.09, 2.09], "Ni": [2.11]}, "percent_of_the_conductance": 2.0}, "percent_of_the_conductance_by_layer_from_the_top": [["Al2", 1.4], ["Ni2", 22.3], ["Al2", 2.4], ["Ni2", 24.4], ["Al2", 2.2], ["Ni2", 19.6], ["Al2", 1.9], ["Ni2", 20.3], ["Al2", 3.5]]}, "structure_in_r²SCAN": {"repeat_A": [[2.8616, 2.8616, 0.0], [-2.8616, 2.8616, 0.0]], "currents'_directions": {"[010]": [1.0, 0.0, 0.0], "[011]": [0.707, 0.707, 0.0]}, "atoms_A": [["Al", 1.426, 1.363, 7.559], ["Ni", 2.856, 2.794, 8.873], ["Al", 1.426, 1.363, 10.368], ["Ni", 2.856, 2.794, 11.806], ["Al", 1.426, 1.363, 13.235], ["Ni", 2.856, 2.794, 14.663], ["Al", 1.426, 1.363, 16.085], ["Ni", 2.856, 2.794, 17.604], ["Al", 1.426, 1.363, 18.99], ["Al", 1.426, 4.225, 7.559], ["Ni", 2.856, 5.655, 8.87], ["Al", 1.426, 4.225, 10.368], ["Ni", 2.856, 5.655, 11.818], ["Al", 1.426, 4.225, 13.235], ["Ni", 2.856, 5.655, 14.686], ["Al", 1.426, 4.225, 16.085], ["Ni", 2.856, 5.655, 17.391], ["Al", 1.426, 4.225, 18.99], ["N", -0.005, 2.794, 19.499]]}, "run_times": ["r²SCAN relaxation of a bulk crystal, in VASP, 4 runs (1 to 2 atoms): 11 to 28 s each on 16 vCPUs (AMD EPYC).", "r²SCAN bands of a bulk crystal, in VASP (2 atoms): 209 s on 16 vCPUs (AMD EPYC).", "PBEsol relaxation of a bulk crystal, in VASP, 4 runs (1 to 2 atoms): 6 to 8 s each on 16 vCPUs (AMD EPYC).", "PBEsol bands of a bulk crystal, in VASP (2 atoms): 84 s on 16 vCPUs (AMD EPYC).", "RPBE relaxation of a bulk crystal, in VASP, 4 runs (1 to 2 atoms): 6 to 10 s each on 16 vCPUs (AMD EPYC).", "RPBE bands of a bulk crystal, in VASP (2 atoms): 85 s on 16 vCPUs (AMD EPYC).", "PBEsol relaxation of a film, in VASP, 9 runs (9 to 19 atoms): 59 to 2,918 s each on 16 vCPUs (AMD EPYC, Intel Xeon).", "r²SCAN relaxation of a film, in VASP, 2 runs (9 to 19 atoms): 147 to 357 s each on 16 vCPUs (AMD EPYC, Intel Xeon).", "r²SCAN single point of a film, in VASP, 5 runs (9 to 19 atoms): 156 to 856 s each on 16 vCPUs (AMD EPYC, Intel Xeon).", "r²SCAN bands of a film, in VASP, 2 runs (9 to 19 atoms): 1,836 to 5,455 s each on 16 vCPUs (AMD EPYC).", "r²SCAN single point of a bulk crystal, in VASP, 2 runs (1 to 2 atoms): 20 to 59 s each on 16 vCPUs (AMD EPYC).", "PBEsol bands of a film, in VASP, 2 runs (9 to 19 atoms): 1,151 to 4,282 s each on 16 vCPUs (AMD EPYC, Intel Xeon).", "PBEsol single point of a bulk crystal, in VASP, 2 runs (1 to 2 atoms): 5 to 14 s each on 16 vCPUs (AMD EPYC).", "RPBE bands of a film, in VASP, 2 runs (9 to 19 atoms): 1,235 to 2,733 s each on 16 vCPUs (AMD EPYC).", "RPBE single point of a bulk crystal, in VASP, 2 runs (1 to 2 atoms): 26 to 37 s each on 16 vCPUs (AMD EPYC).", "r²SCAN relaxation of a molecule, in VASP, 2 runs (2 atoms): 21 to 35 s each on 16 vCPUs (AMD EPYC).", "r²SCAN single point of a molecule, in VASP (2 atoms): 20 s on 16 vCPUs (AMD EPYC).", "PBEsol single point of a film, in VASP (9 atoms): 58 s on 16 vCPUs (AMD EPYC).", "PBEsol relaxation of a molecule, in VASP, 2 runs (2 atoms): 8 to 25 s each on 16 vCPUs (AMD EPYC, Intel Xeon).", "PBEsol single point of a molecule, in VASP (2 atoms): 11 s on 16 vCPUs (AMD EPYC).", "RPBE single point of a film, in VASP (9 atoms): 66 s on 16 vCPUs (AMD EPYC).", "RPBE relaxation of a molecule, in VASP, 2 runs (2 atoms): 7 to 18 s each on 16 vCPUs (AMD EPYC, Intel Xeon).", "RPBE single point of a molecule, in VASP (2 atoms): 19 s on 16 vCPUs (AMD EPYC)."]}